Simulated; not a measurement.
{"formula": "Sn2Ta2O7", "space_group": "Fd-3m", "property": "relaxed structure and ground state", "method": {"name": "r²SCAN0", "program": "dft", "in_general": "The crystal is relaxed with density functional theory in a plane-wave PAW code, using r²SCAN0, a hybrid of r²SCAN with a quarter of exact exchange, with spin. DFT starts from a learned potential's guess (PET-MAD or PET-OMat) where that lies near the starting structure, and from the starting structure too where the guess goes far. A few collinear magnetic orders are tried wherever a moment survives, and the relaxation keeps the starting symmetry unless such an order lowers it. All this is at 0 K, for perfectly ordered crystals, without zero-point energy, spin–orbit coupling, a Hubbard U or long-range dispersion forces. Here r²SCAN relaxes each crystal first and searches its magnetic orders. r²SCAN0 then relaxes it again on a coarser k-mesh, and its energy is corrected to the usual mesh by the change that r²SCAN shows between the two. In HSE06, where we tested it, that leaves an error of about 2 meV per atom in an insulator, and up to 20 in a metal. Where both functionals give a crystal no moments and a gap of over 0.15 eV, and r²SCAN shows that the coarser mesh displaces its structure, that is corrected in the same way.", "caveats": ["r²SCAN0 is meant for wide gaps. In our tests, those that it put under 5 eV were 0.8 eV too wide on average."]}, "structure": {"origin_choice": 2, "cell": {"a": 10.581}, "sites": [["Sn", "16c", 0, 0, 0], ["Ta", "16d", 0.5, 0.5, 0.5], ["O", "8a", 0.125, 0.125, 0.125], ["O", "48f", 0.4381, 0.125, 0.125]], "relaxed_in": "r²SCAN0", "starting_structure": "a calculated one from the Materials Project", "before_relaxation": {"space_group": "Fd-3m", "origin_choice": 2, "cell": {"a": 10.729}, "sites": [["Sn", "16c", 0, 0, 0], ["Ta", "16d", 0.5, 0.5, 0.5], ["O", "8a", 0.125, 0.125, 0.125], ["O", "48f", 0.438, 0.125, 0.125]]}}, "values": {"volume_Å3_per_atom": 13.46, "density_g_per_cm3": 7.98, "formation_energy_eV_per_atom": -2.33, "band_gap_eV": 3.18, "least_direct_gap_eV": 3.33, "magnetic_order": "none"}, "notes_on_the_results": {"notes": ["Relaxed Sn₂Ta₂O₇: space group Fd-3m, 22 atoms in the primitive cell, 13.46 Å³ per atom, 7.98 g/cm³", "Neighbours: Sn has 8 O (2 at 2.29 and 6 at 2.73 Å, the nearest two 180° apart). Ta has 6 O at 1.98 Å [TaO₆ octahedron]. O1 has 4 Sn at 2.29 Å. O2 has 2 Ta at 1.98 Å (141° apart) and 2 Sn at 2.73 Å. The shortest Sn–Sn distance is 3.74 Å, Sn–Ta 3.74 Å and Ta–Ta 3.74 Å.", "Formation energy: −2.330 eV per atom, from grey Sn (space group Fd-3m), bcc Ta (space group Im-3m) and O₂ molecules.", "Magnetism: no moments.", "r²SCAN had relaxed the crystal to 13.65 Å³ per atom.", "Band gap (r²SCAN0): 3.18 eV, indirect, from L to Γ. The least direct gap is 3.33 eV, at L. On this structure r²SCAN's gap is 1.68 eV, and its least direct gap is 1.82 eV. r²SCAN0 is meant for wide gaps. In our tests, those that it put under 5 eV were 0.8 eV too wide on average."]}, "run_times": {"this_calculation": ["r²SCAN single point, 4 runs (22 atoms): from 4 s (16 k-points) to 8 s (5×5×5 k-mesh) on 4 vCPUs (AMD EPYC), summing to 27 s.", "r²SCAN relaxation (22 atoms, 3×3×3 k-mesh, 4 steps): 7 s on 4 vCPUs (AMD EPYC).", "r²SCAN0 relaxation (22 atoms, 16 k-points, 5 steps): 37 s on 16 vCPUs (AMD EPYC).", "r²SCAN single point with band energies, 2 runs (22 atoms, 3×3×3 k-mesh): 8 s (bands at 8 k-points) and 18 s (bands at 21 k-points) on 4 vCPUs (Intel Xeon).", "r²SCAN0 single point with band energies (22 atoms, 3×3×3 k-mesh, bands at 2 k-points): 30 s on 16 vCPUs (Intel Xeon).", "Together these used 22 vCPU-minutes."]}}